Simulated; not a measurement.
{"formula": "Fe2Mo3O8", "space_group": "Cmc2_1", "property": "each d shell's own U and V, and the gap and moments with them", "method": {"name": "linear response for U and V, starting from the crystal as relaxed in r²SCAN+U (U = 2.5 eV on Fe and 2.7 eV on Mo)", "program": "dft", "settings": {"element": "Fe"}, "run_in": "PBEsol+U+V", "as_run": ["The DFT code calculated U and V by linear response in PBEsol, in the ground state's magnetic order and with no atom moved, and repeated that until they were self-consistent."], "by_quantity": ["band gap, spin moment of Fe: PBEsol with its own U and V"], "in_general": "U, the repulsion within a d shell, and V, that with the ligands' p shells, come from their occupations' response to shifted levels, self-consistently in PBEsol, on the ground state's structure and magnetic order. A U belongs to its functional and orbitals, here the 2+ ions'. Gaps missed measured ones by 0.7 eV on average. A 3d oxide's valence top can be falsely O p, as in LiCoO₂. The DFT code calculates the states, their responses and each U and V. Our own scripts take means, gaps and orbitals' shares from its outputs, and the middle of any V that it gives only as a range.", "caveats": ["U and V are calculated, but the orbitals on which they act were chosen here partly for giving gaps nearer to some measured ones, perhaps including this crystal's."]}, "notes": ["The DFT code calculated U and V by linear response in PBEsol, in the ground state's magnetic order and with no atom moved, and repeated that until they were self-consistent."], "structure": {"cell": {"a": 5.778, "b": 10.014, "c": 10.13}, "sites": [["Fe", "4a", 0, 0.1684, 0], ["Fe", "4a", 0, 0.1685, 0.4403], ["Mo", "4a", 0, 0.3548, 0.7371], ["Mo", "8b", 0.2182, 0.4275, 0.2373], ["O", "4a", 0, 0.0152, 0.8528], ["O", "4a", 0, 0.1654, 0.6345], ["O", "4a", 0, 0.3333, 0.1218], ["O", "4a", 0, 0.4996, 0.3775], ["O", "8b", 0.2342, 0.2449, 0.8471], ["O", "8b", 0.2496, 0.0826, 0.1229]], "relaxed_in": "r²SCAN+U (U = 2.5 eV on Fe and 2.7 eV on Mo)", "starting_structure": "a measured one from the Crystallography Open Database"}, "values": {"mean_U_by_linear_response_in_eV": 7.61, "mean_V_to_the_ligands_by_linear_response_in_eV": 1.16, "band_gap_by_PBEsol+U+V_in_eV": 2.87, "largest_moment_of_an_atom_by_PBEsol+U+V_in_μB": 3.44, "d_share_of_the_valence-band_top_by_PBEsol+U+V_in_%": 66}, "notes_on_the_results": {"notes": ["U: Fe1 7.65, Fe2 7.56, Mo1 4.57 and Mo2 4.57 eV. V: Fe–O 1.38 eV at 1.97 Å and 0.88 eV at 2.19 Å, with 1.01 to 1.29 eV at lengths between; Mo–O 0.99 eV at 1.95 Å and 1.01 eV at 2.16 Å, with 0.73 to 1.06 eV at lengths between.", "Raising the d levels of one Fe atom drives electrons out of its shell at 0.0528 per eV with the potential held, and at 0.0386 once the other electrons have responded, on average over the Fe atoms. U is roughly the difference of those two rates' reciprocals.", "Occupations of the natural d orbitals, out of 1: Fe2, 6.18 electrons, majority 0.99 × 5 and minority 0.98, 0.07 × 3, 0.03; Fe1, 6.16 electrons, majority 0.99 × 5 and minority 0.98, 0.09, 0.08, 0.02 × 2; Mo1, 4.18 electrons, 0.62, 0.56, 0.34, 0.31, 0.25 of each spin. The other atoms' are left out.", "Band gap: U and V give 2.87 eV, the same U alone gives 2.59 eV, and plain PBEsol gives none.", "Moments within atomic spheres, with U and V, with the same U alone and with neither, in turn: Fe1 3.44, 3.46 and 3.35; Fe2 3.31, 3.34 and 3.21 μB.", "Within 0.3 eV of the k-mesh's band edges, the valence band is 62% Mo d, 31% O p and 4% Fe d, and the conduction band 75% Mo d and 20% O p. Here d is counted on the 2+ ions' orbitals."]}, "run_times": {"this_calculation": ["PBEsol+U+V self-consistent Hubbard parameters by DFPT with ground states and bands (26 atoms, 2×2×2 k-mesh, 3-point q-mesh, spin-polarised): 35 min on 32 vCPUs (Intel Xeon)."]}}